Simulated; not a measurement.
{"material": "amorphous Ge₂₁As₁₈Se₆₁", "family": "infrared chalcogenide glasses", "design": {"base": "Se", "second": "As", "second_percent": 18, "third": "Ge", "third_percent": 21, "fourth": null, "fourth_percent": 0}, "nominal_atomic_percent": {"As": 18.0, "Ge": 21.0, "Se": 61.0}, "method": "A learned potential (a NEP) cooled 6 melts of about 100 atoms (starting temperature 1200 K) at 0.7 K/ps, under 0.3 GPa, and another, PET-MAD, annealed them. r²SCAN+rVV10 then relaxed each glass's atoms and volume at 0 K. The melts were cooled under a load, which was chosen to bring six trial glasses near their measured densities. So fast a quench leaves more disorder than a real glass has, and the composition may really crystallise or unmix. VASP then calculated the cells in r²SCAN+rVV10 at one k-point, without spin. A cell counts as relaxed if no force is over 0.15 eV/Å. A learned potential proposes how the ions follow a strain or a field, and directions in which it slides are pinned. That can leave one cell's modulus a fifth too high. The moduli are Voigt's averages, an upper bound. Neighbours are counted within 0.4 Å of the sum of their covalent radii but not across four-membered rings, and their means are over the atoms. The mean bond length averages each kind of bond's median. The formation energy is from the elements' crystals and molecules, whose runs had their own cutoff and k-meshes, with no correction. The electrons' responses are plain r²SCAN's. The spectrum is of independent electrons on a finer mesh, with the empty bands raised by HSE06's shift. Tauc's line is fitted where α is 100,000 to 400,000 per cm. The index is at 1550 nm, from that spectrum alone. The index leaves out the defects' absorption, below the Tauc gap or under 0.25 eV in r²SCAN. A nearly gapless cell's index can be a fifth from the others'.", "check_against_measurements": {"summary": "Against measurements on chalcogenide films and glasses, this method's mean error, and its root-mean-square error in a change, were: density 3% low and 4% (32 cases, and 1 with no value); Young's modulus 14% low and 20% (32 cases); index 7% high and 11% (18 cases); dielectric constant κ 4% high and 24% (8 cases, and 2 with no value); Tauc gap 22% low and 29% (27 cases). Over amorphous materials of all sorts, they were 1% high and 2% for 50 bond lengths, and 1% high and 13% for 53 coordination numbers. Between like materials the Tauc gap did no better than predicting no change. There were too few cases to judge dielectric constant κ. No formation energy or thermal conductivity was compared.", "properties": {"density": {"bar": "met", "least_change_taken_as_resolved": "10%"}, "Young's modulus": {"bar": "missed, with an error in a change of 20%, against a bar of 13% and 44% for predicting no change", "least_change_taken_as_resolved": "22%"}, "refractive index": {"bar": "missed, with an error in a change of 11%, against a bar of 3.5% and 22% for predicting no change", "least_change_taken_as_resolved": "13%"}, "mean bond length": {"bar": "missed, with an error in a change of 2.7% among films, against a bar of 2% and 22% for predicting no change", "least_change_taken_as_resolved": "4%"}, "mean coordination number": {"bar": "missed, with an error in a change of 13% (15% among films), against a bar of 10% and 69% for predicting no change", "least_change_taken_as_resolved": "17%"}}, "failed": {"Tauc gap, between like materials": "an error in a change of 29%, against a bar of 9% and 24% for predicting no change"}}, "remarks": ["Tauc's line is fitted to the cells' mean r²SCAN spectrum of independent electrons, raised by that much, where α is 100,000 to 400,000 cm⁻¹."], "density_g_per_cm3": {"mean": 4.226, "standard_error": 0.041, "cells": 6}, "youngs_modulus_gpa": {"mean": 14.912, "standard_error": 0.954, "cells": 6}, "refractive_index": {"mean": 2.609, "standard_error": 0.021, "cells": 4}, "static_dielectric_constant": {"mean": 9.087, "standard_error": 0.282, "cells": 4}, "tauc_gap_ev": {"mean": 1.7, "standard_error": 0.042, "cells": 4}, "mean_coordination": {"mean": 2.593, "standard_error": 0.007, "cells": 6}, "mean_bond_length_angstrom": {"mean": 2.402, "standard_error": 0.002, "cells": 6}, "formation_energy_ev_per_atom": {"mean": -0.135, "standard_error": 0.005, "cells": 6}, "reuss_lower_bound_on_youngs_modulus_gpa": 12.829, "neighbours": {"As": {"As": {"number": 0.426, "median_distance_angstrom": 2.511}, "Ge": {"number": 0.213, "median_distance_angstrom": 2.499}, "Se": {"number": 2.324, "median_distance_angstrom": 2.428}}, "Ge": {"As": {"number": 0.183, "median_distance_angstrom": 2.499}, "Se": {"number": 3.738, "median_distance_angstrom": 2.379}}, "Se": {"As": {"number": 0.686, "median_distance_angstrom": 2.428}, "Ge": {"number": 1.287, "median_distance_angstrom": 2.379}, "Se": {"number": 0.055, "median_distance_angstrom": 2.357}}}, "spectrum": {"note": "Near and below the gap it includes the defect states that so fast a quench leaves.", "photon_energy_ev": [0.7, 1.2, 1.7, 2.2, 2.7, 3.2, 3.7, 4.2, 4.7], "epsilon_2": [0.003, 0.128, 0.554, 1.417, 3.571, 5.656, 6.829, 7.436, 7.771]}, "notes_on_the_results": {"remarks": ["HSE06's highest filled and lowest empty levels at Γ, which may be a defect's, lie 0.71, 1.54, 1.60, 1.40 eV apart in the cells. It puts the six levels on each side of the gap 0.52 eV further apart, on average, than r²SCAN does.", "The cells' own indices are 2.610, 2.584, 2.667, 2.572, and those cells' mean density is 4.212 g/cm³."]}, "run_times": ["melt and quench on a learned NEP in LAMMPS, and an anneal on PET-MAD-S 1.6, 6 runs (100 atoms): 1,064 to 1,714 s each on 4 vCPUs (AMD EPYC).", "r²SCAN+rVV10 relaxation in VASP, 6 runs (100 atoms): 919 to 4,750 s each on 16 vCPUs (AMD EPYC).", "r²SCAN response to a field in VASP, 4 runs (100 atoms): 2,030 to 3,486 s each on 16 vCPUs (AMD EPYC).", "r²SCAN+rVV10 force constants in VASP, 4 runs (100 atoms): 647 to 724 s each on 16 vCPUs (AMD EPYC).", "r²SCAN+rVV10 elastic constants in VASP, 6 runs (100 atoms): 1,116 to 1,646 s each on 16 vCPUs (AMD EPYC).", "HSE06 levels in VASP, 4 runs (100 atoms): 194 to 288 s each on 16 vCPUs (AMD EPYC).", "r²SCAN optical spectrum in VASP, 4 runs (100 atoms): 437 to 539 s each on 16 vCPUs (AMD EPYC)."]}